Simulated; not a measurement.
{"formula": "Sr2ZnAsN", "space_group": "P2_1/m", "property": "lattice thermal conductivity", "of": {"temperature_K": 300}, "method": {"name": "the phonons' Boltzmann equation with three-phonon, four-phonon and isotope scattering, and wave-like tunnelling between branches, on forces from r²SCAN", "program": "The DFT code, phono3py 4.13 and FourPhonon 1.3, with our own scripts for the force constants", "known_error": "In our test of r²SCAN near 300 K on 44 crystals that are bonded in three dimensions, it lay typically 13% above single crystals' measured values and 50% above polycrystals', and one in ten was off by a factor of 2."}, "notes": ["The crystal is taken as perfectly ordered, and any mixing of its elements on one kind of site, as in a solid solution, would usually lower the conductivity, and greatly if their masses differ widely.", "The conductivity is a mean over directions, for the perfect lattice as it is at 0 K, whether or not that survives to this temperature.", "The force constants were fitted to the forces in 142 randomly displaced supercells, with Born charges found by perturbation theory with r²SCAN.", "The strongest bonds set the cubic forces' share, which says little of a loosely held atom.", "The carriers' medians are weighted by the heat that each mode carries, and that of the free path needn't be the product of the other two. These medians follow whichever modes still carry the heat, so more scattering can raise them.", "The carriers' speed along a direction is only its part that way, and the figures that name no direction are of the mean.", "Branches are counted from the lowest at each wavevector.", "The phonons' mesh has 945 wavevectors, and a listed mode's share of the heat is that of all its equivalent wavevectors together. The modes nearest Γ also stand for the longer waves that the mesh misses, so their shares, and those of the lowest frequencies, depend on the mesh.", "Tunnelling between branches is in the conductivity, and is left out of the shares of the heat and of the medians.", "An element's sites are numbered in the order in which the structure lists them.", "Wavevectors q are in the reciprocal axes of the conventional cell."], "structure": {"cell": {"a": 6.885, "b": 4.024, "c": 8.589, "beta": 108.11}, "sites": [["Sr", "2e", 0.1851, 0.25, 0.3767], ["Sr", "2e", 0.2015, 0.25, 0.9665], ["Zn", "2e", 0.5355, 0.25, 0.751], ["As", "2e", 0.6789, 0.25, 0.3008], ["N", "2e", 0.8265, 0.25, 0.8278]], "relaxed_in": "r²SCAN", "starting_structure": "a calculated one from the Alexandria database"}, "values": {"conductivity_W_per_m_K": 3.8, "conductivity_by_axis_W_per_m_K": {"a": 3.3, "b": 5.2, "c": 2.6}, "principal_conductivities_W_per_m_K": [2.6, 3.5, 5.2], "isotopically_pure_conductivity_W_per_m_K": 3.8, "conductivity_in_100_nm_grains_W_per_m_K": 2.7, "conductivity_by_axis_within_one_100_nm_grain_W_per_m_K": {"a": 2.2, "b": 4.0, "c": 1.8}, "frequency_below_which_heat_is_carried_in_100_nm_grains_cm-1": {"50%": 69, "90%": 140}, "percent_of_heat_by_the_lowest_three_branches_in_100_nm_grains": 57, "lattice_thermal_diffusivity_mm2_per_s": 2.2, "isochoric_heat_capacity_MJ_per_m3_K": 1.68, "heat_carriers": {"median_free_path_nm": 25, "median_speed_km_per_s": 2.3, "median_lifetime_ps": 10, "percent_of_heat_capacity_that_carries_half_the_heat": 1.7}, "heat_carriers_along_the_best_direction": {"median_speed_km_per_s": 1.7, "median_lifetime_ps": 8.6, "percent_of_heat_capacity_that_carries_half_the_heat": 1.9}, "heat_carriers_along_the_worst_direction": {"median_speed_km_per_s": 1.6, "median_lifetime_ps": 14, "percent_of_heat_capacity_that_carries_half_the_heat": 0.52}, "frequency_below_which_heat_is_carried_cm-1": {"50%": 56, "90%": 122}, "percent_of_heat_by_frequency_cm-1": {"0 to 20": 7, "20 to 40": 27, "40 to 60": 20, "60 to 80": 17, "80 to 100": 13, "100 to 120": 6, "120 to 140": 3, "140 to 160": 1, "160 to 180": 1, "over 180": 5}, "percent_of_heat_by_branch": {"1": 20, "2": 24, "3": 23, "4": 6, "5": 5, "6": 4, "7 to 30": 17}, "modes_that_carry_the_most_heat": [{"branch": 3, "at": "q = (0, 1/15, 0)", "equivalent_wavevectors": 2, "frequency_cm-1": 29, "speed_km_per_s": 5.2, "lifetime_ps": 49, "percent_of_heat": 2.6}, {"branch": 1, "at": "q = (1/9, 0, 0)", "equivalent_wavevectors": 2, "frequency_cm-1": 15, "speed_km_per_s": 2.5, "lifetime_ps": 180, "percent_of_heat": 2.3}, {"branch": 2, "at": "q = (0, 1/15, 1/7)", "equivalent_wavevectors": 4, "frequency_cm-1": 23, "speed_km_per_s": 2.8, "lifetime_ps": 75, "percent_of_heat": 1.9}, {"branch": 3, "at": "q = (0, 0, 1/7)", "equivalent_wavevectors": 2, "frequency_cm-1": 25, "speed_km_per_s": 4.3, "lifetime_ps": 51, "percent_of_heat": 1.8}, {"branch": 3, "at": "q = (1/9, 1/15, 0)", "equivalent_wavevectors": 4, "frequency_cm-1": 38, "speed_km_per_s": 4.8, "lifetime_ps": 23, "percent_of_heat": 1.8}, {"branch": 3, "at": "q = (1/9, 0, −1/7)", "equivalent_wavevectors": 2, "frequency_cm-1": 29, "speed_km_per_s": 4.2, "lifetime_ps": 44, "percent_of_heat": 1.6}, {"branch": 2, "at": "q = (1/9, 1/15, −1/7)", "equivalent_wavevectors": 4, "frequency_cm-1": 24, "speed_km_per_s": 2.7, "lifetime_ps": 57, "percent_of_heat": 1.4}, {"branch": 1, "at": "q = (0, 0, 1/7)", "equivalent_wavevectors": 2, "frequency_cm-1": 14, "speed_km_per_s": 2.4, "lifetime_ps": 110, "percent_of_heat": 1.3}], "heat_capacity_weighted_anharmonic_linewidth_percent_of_frequency": 1.6, "cubic_forces_at_classical_thermal_displacements_percent_of_harmonic": 19, "four_phonon_percent_of_heat_carrying_phonons_scattering": 8, "tunnelling_percent_of_conductivity": 3}, "ground_state": {"method": "r²SCAN", "program": "dft", "energy_above_hull_meV_per_atom": 0, "magnetic_order": "none"}, "notes_on_the_results": {"notes": ["The direction of the lowest principal value lies 13° from c.", "The conductivity would be 9% higher without four-phonon scattering, and 2% lower in the relaxation-time approximation.", "Our own correction for the longest sound waves, which phono3py's mesh samples poorly, gives 10% of the conductivity.", "The grains' walls are taken to scatter every phonon. The conductivity in grains includes 0.12 W/(m K) of tunnelling, which was calculated again with the walls' scattering added to the modes' widths. The values by axis within one grain include tunnelling.", "Tunnelling isn't calculated again for the mean values without four-phonon scattering and with one isotope of each element, but is held at 0.12 W/(m K).", "By the fitted force constants, the lowest optical mode at Γ is 68 cm⁻¹, with 53% of its kinetic energy on Sr (42% on Sr1 and 11% on Sr2), 34% on Zn and 11% on As; and the lowest mode of the waves that double the cell, at q = (0, 0, 1/2), is 43 cm⁻¹, moving the atoms mostly along a, with 49% of its kinetic energy on Sr (35% on Sr2 and 14% on Sr1), 24% on Zn and 22% on As. A mode can be low because its atoms are heavy, so these shares needn't show which atom is held most loosely.", "A separate calculation of its harmonic spectrum, by frozen waves, found no imaginary mode at its own wavevectors.", "The remaining notes are on the crystal's structure and ground state.", "At its size, the gap in r²SCAN is typically 20 to 40% too narrow, by our tests, and can be under half the real one."]}, "run_times": {"this_property": ["Drawing of randomly displaced supercells: 2 s on 4 vCPUs (AMD EPYC).", "r²SCAN single point, 92 runs: from 6 s (40 atoms, 2×2×2 k-mesh) to 40 s (50 atoms, 24 k-points) on 16 vCPUs (AMD EPYC), summing to 18 min.", "r²SCAN single point, 54 runs: from 15 s (40 atoms, 4 k-points) to 40 s (50 atoms, 4 k-points) on 4 vCPUs (AMD EPYC), summing to 21 min.", "r²SCAN DFPT permittivity and Born charges with their ground state (10 atoms, 96 k-points, 624-point k-mesh for the density and further k-points of its own for the field's response): 2.4 min on 16 vCPUs (AMD EPYC).", "phono3py and FourPhonon, phonon Boltzmann transport with three-phonon scattering and randomly sampled four-phonon processes, after a fit of force constants to given forces (10 atoms, 945 three-phonon q-points): 5.8 min on 16 vCPUs (AMD EPYC).", "Together these used 8.3 vCPU-hours."]}}